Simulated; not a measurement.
{"formula": "Ca2LaZn2Ge2", "space_group": "R-3m", "property": "plasma frequency and Fermi velocity", "method": {"name": "r²SCAN+rVV10", "program": "The DFT code and BoltzTraP2 26.3.1", "known_error": "In our tests on 28 metals, its plasma frequencies missed the measured ones by 13% in the median and were mostly too high, most of all in the magnets Fe and FeSn, at 1.7 and 2.6 times the measured."}, "notes": ["BoltzTraP2 interpolated the bands from 130 irreducible k-points. The sums over the Fermi surface are at 300 K, without spin–orbit coupling. The plasma frequency is Drude's, unscreened. All electrons are taken to have one mean free path λ, which isn't calculated. Correlations that make electrons heavier are left out."], "values": {"plasma_frequency_eV": 2.43, "rms_fermi_velocity_1e5_m_per_s": 3.51, "resistivity_times_mean_free_path_1e-16_ohm_m2": 30.6, "lowest_plasma_frequency_eV": 1.94, "highest_plasma_frequency_eV": 2.65, "resistivity_times_mean_free_path_along_best_axis_1e-16_ohm_m2": 27.1, "resistivity_times_mean_free_path_along_worst_axis_1e-16_ohm_m2": 40.9}, "structure": {"cell": {"a": 4.216, "c": 35.512}, "sites": [["Ca", "6c", 0, 0, 0.1193], ["La", "3a", 0, 0, 0], ["Zn", "6c", 0, 0, 0.3939], ["Ge", "6c", 0, 0, 0.2718]], "relaxed_in": "r²SCAN+rVV10", "starting_structure": "a calculated one from the Alexandria database"}, "ground_state": {"method": "r²SCAN+rVV10", "program": "dft", "energy_above_hull_meV_per_atom": 93, "magnetic_order": "none"}, "notes_on_the_results": {"notes": ["The plasma frequency is 2.65 eV in the ab plane and 1.94 along c, with a root mean square of 2.43. On their own k-mesh, these sums have 0.48 states per eV and atom at the Fermi level.", "The resistivity times λ is 27.1 × 10⁻¹⁶ Ω m² in the ab plane and 40.9 along c, with a harmonic mean of 30.6."]}, "run_times": {"this_property": ["r²SCAN+rVV10 single point with band energies (7 atoms, 338 k-points, bands at 49 k-points): 11 s on 4 vCPUs (AMD EPYC).", "r²SCAN+rVV10 single point with band energies, 2 runs (7 atoms, 338 k-points): 9 s (bands at 320 k-points) and 10 s (bands at 130 k-points) on 16 vCPUs (AMD EPYC).", "BoltzTraP2, band interpolation and Boltzmann transport, 2 runs (7 atoms): 3 s (5 bands, 49 irreducible k-points) and 3 s (4 bands, 130 irreducible k-points) on 4 vCPUs (AMD EPYC).", "Together these used 6.2 vCPU-minutes."]}}